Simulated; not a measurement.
{"formula": "Tl3VSb3Se8", "space_group": "R-3m", "property": "electric field gradients and quadrupole couplings", "method": {"name": "r²SCAN+rVV10", "program": "dft", "known_error": "In our tests on 74 crystals, none a known magnet or with a U, 83 quadrupole couplings lay typically 10% from the measured ones, but small ones can be far off, and in four salts with nearly degenerate d orbitals Fe's Mössbauer splittings were mostly 1.6 to 3 times too large."}, "notes": ["The gradients are for atoms at rest. Vzz is the tensor's principal value of largest size. A coupling is the size of eQVzz/h, for the isotope's tabulated quadrupole moment Q (Stone, IAEA, INDC(NDS)-0833, 2021). A site's number counts its element's sites in the structure's order.", "Spin–orbit coupling is left out, which can move the gradients at and beside Tl and Sb. In our tests it moved some heavy elements' by next to nothing, and Bi's in Bi₂Se₃ by over half.", "We haven't compared a gradient at Tl with measurement, so the known error doesn't cover it.", "The gradients are those of the magnetic state, whose order, uneven filling of the orbitals or slight distortion can give a site a gradient or an asymmetry that the structure's symmetry forbids. Where it makes a site's atoms differ, the largest is given. An NQR line leaves out the hyperfine field of that order, which would split it.", "The remaining notes are on the crystal's structure and ground state.", "Without a U, r²SCAN+rVV10 can turn an insulating sulfide or selenide with moments into a metal, as r²SCAN did GaV₄S₈ in our tests, though most such metals had no gap in HSE06 either.", "r²SCAN+rVV10 can give a metal moments that are too large, or that the real one lacks, and can choose the wrong order."], "caution": "Some of these results are doubtful; see the notes after them.", "values": {"sites": {"Tl": {"Vzz_1e21_V_per_m2": -9.91, "asymmetry": 0.34}, "V": {"Vzz_1e21_V_per_m2": -0.75, "asymmetry": 0.0, "isotope": "51V", "quadrupole_coupling_size_MHz": 0.945, "highest_NQR_line_MHz": 0.203}, "Sb": {"Vzz_1e21_V_per_m2": 4.12, "asymmetry": 0.53, "Vzz_axis": "at 82° to its shortest bond (to Se)", "isotope": "121Sb", "quadrupole_coupling_size_MHz": 54.1, "highest_NQR_line_MHz": 15.5}, "Se1": {"Vzz_1e21_V_per_m2": 2.57, "asymmetry": 0.0}, "Se2": {"Vzz_1e21_V_per_m2": -16.9, "asymmetry": 0.15}}}, "structure": {"cell": {"a": 8.029, "c": 22.662}, "sites": [["Tl", "9d", 0.5, 0, 0.5], ["V", "3a", 0, 0, 0], ["Sb", "9e", 0.5, 0, 0], ["Se", "6c", 0, 0, 0.2611], ["Se", "18h", 0.1543, 0.8457, 0.0655]], "relaxed_in": "r²SCAN+rVV10", "starting_structure": "a calculated one from the Alexandria database"}, "ground_state": {"method": "r²SCAN+rVV10", "program": "dft", "energy_above_hull_meV_per_atom": 28, "magnetic_order": "antiferromagnetic"}, "notes_on_the_results": {"notes": ["By Löwdin's projections, Sb's p orbital along the axis of Vzz holds 0.80 electrons, and the two across it 0.83 each on average. These counts move charge from anions to cations, so they compare only between sites with like neighbours, and to about 0.03 electron. In our tests an imbalance of under 0.2 electron followed the gradient poorly.", "At Tl, V, Se1 and Se2, a coarser mesh of k-points may change the gradient by up to a quarter, or by 0.04 × 10²¹ V/m² where it is small."]}, "run_times": {"this_property": ["r²SCAN+rVV10 single point with electric field gradients, 2 runs (30 atoms, spin-polarised): 89 s (64 k-points) and 3.6 min (196 k-points) on 16 vCPUs (Intel Xeon).", "r²SCAN+rVV10 single point (30 atoms, 108 k-points, spin-polarised): 3.9 min on 16 vCPUs (Intel Xeon).", "Together these used 2.4 vCPU-hours."]}}